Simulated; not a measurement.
{"formula": "Nb2CAs", "space_group": "P6_3/mmc", "property": "the optical frequencies, with the atoms that move in each", "method": {"name": "lattice dynamics at Γ, starting from the crystal as relaxed in r²SCAN-L", "program": "VASP 6.6.1", "run_in": "r²SCAN-L", "as_run": ["VASP calculated the vibrations at Γ from displacements in r²SCAN-L, for the relaxed crystal."], "in_general": "The harmonic frequencies at the zone centre of the primitive cell are calculated in the ground state's own method and magnetic order, for a metal or an insulator. They leave out the longitudinal shift, anharmonicity and the rest of the zone, so they can't show that a crystal is stable. Against 15 or more crystals' measurements, r²SCAN's and HSE06's highest frequency was typically 2 or 3% off, more if soft. Our DFT code gives the force constants, or VASP the forces on displaced atoms, from which our own scripts take them. The scripts impose the crystal's symmetry and the acoustic sum rule, and find the modes."}, "notes": ["VASP calculated the vibrations at Γ from displacements in r²SCAN-L, for the relaxed crystal."], "values": {"lowest_optical_vibration_at_Γ_in_cm⁻¹": 110, "highest_vibration_at_Γ_without_the_longitudinal_shift_in_cm⁻¹": 588}, "structure": {"cell": {"a": 3.349, "c": 11.909}, "sites": [["Nb", "4f", "1/3", "2/3", 0.5941], ["C", "2a", 0, 0, 0], ["As", "2c", "1/3", "2/3", 0.25]], "relaxed_in": "r²SCAN-L", "starting_structure": "a calculated one from the Materials Project"}, "notes_on_the_results": {"notes": ["Optical vibrations at Γ in cm⁻¹, each with the element that has the largest share of its kinetic energy: 110 (×2, 94% Nb), 130 (×2, 66% As), 152 (97% Nb), 189 (59% As), 189 (×2, 100% Nb), 200 (×2, 72% As), 229 (×2, 66% Nb), 248 (71% As), 269 (100% Nb), 275 (59% Nb), 516 (96% C), 519 (97% C), 581 (×2, 94% C), 588 (×2, 94% C).", "Each element's frequency in cm⁻¹, if one of its atoms moved in every primitive cell, all in step, with the other atoms held, as a root mean square over sites and directions: Nb 196, C 549 and As 190. That leaves out the forces between an atom and its own copies, the nearest 3.3 Å away, so an atom that moved alone could be far faster. The root mean square of all the frequencies at Γ, with the three acoustic ones as zero, is 322 cm⁻¹."]}, "run_times": {"this_calculation": ["VASP, r²SCAN-L forces in one displaced cell for Γ phonons, 8 runs (8 atoms, 1,125 k-points): 4.1 to 10 min each on 16 vCPUs, summing to 57 min."]}}